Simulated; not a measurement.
{"formula": "K2Zr(PO4)2", "space_group": "P-3", "property": "spin–orbit splittings at the band edges", "method": {"name": "r²SCAN with spin–orbit coupling", "program": "dft", "known_error": "In our tests on 11 semiconductors with no atom heavier than tellurium, r²SCAN's split-off energies were typically 5% under the measured ones (in Carrier and Wei, arXiv:cond-mat/0403409), while its gaps are usually too narrow, and its spin splittings have had only one test against measurement (Sakano et al., arXiv:1205.3005)."}, "notes": ["The bands, and so the gap, were made self-consistent with spin–orbit coupling, with no atom moved.", "The crystal has an inversion, which with time reversal keeps every level twofold, so no band's spins are split.", "The remaining notes are on the crystal's structure and ground state.", "The gap in r²SCAN is typically 20 to 30% too narrow, by our tests."], "values": {"r²SCAN_gap_without_the_coupling_eV": 5.36, "r²SCAN_gap_with_the_coupling_eV": 5.35, "valence_top_at": "A", "conduction_bottom_at": "L", "valence_spin_splitting_meV": 0, "valence_spin_splitting_coefficient_α_eV_Å": 0, "conduction_spin_splitting_meV": 0, "conduction_spin_splitting_coefficient_α_eV_Å": 0}, "structure": {"cell": {"a": 5.177, "c": 9.034}, "sites": [["K", "2d", "1/3", "2/3", 0.3491], ["Zr", "1a", 0, 0, 0], ["P", "2d", "1/3", "2/3", 0.8058], ["O", "2d", "1/3", "2/3", 0.6386], ["O", "6g", 0.0873, 0.3614, 0.8652]], "relaxed_in": "r²SCAN", "starting_structure": "a calculated one from the Materials Project"}, "ground_state": {"method": "r²SCAN", "program": "dft", "energy_above_hull_meV_per_atom": 0, "magnetic_order": "none"}, "notes_on_the_results": {"notes": ["Without the coupling, neither edge is a threefold level that lies clear of the other bands, so no split-off energy is given."]}, "run_times": {"this_property": ["r²SCAN+SOC single point with band energies (13 atoms, 48 k-points, with a search for the band edges over many further k-points): 7 s on 16 vCPUs (AMD EPYC)."]}}